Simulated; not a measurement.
{"formula": "C8H5LiO4", "space_group": "P2_1/c", "property": "orbital make-up of the electronic states", "method": {"name": "r²SCAN+rVV10, with Löwdin's projections of the states", "program": "our DFT code", "known_error": "In our tests on 61 crystals, our DFT code and VASP agreed within 0.05 eV on a centre and 1 point on a share nine times in ten, but another choice of orbitals often changes a share by 10 to 60% of itself, and typically moves a centre by 0.1 eV, or by 0.3 for an early metal's d and 0.7 for a metal's p."}, "notes": ["Our DFT code projects the states on free atoms' orbitals, made orthogonal by Löwdin's method, and our own script averages over energy, so counts and shares are approximate.", "A shell's centre is the mean energy of the middle 80% of its filled states, over all its element's atoms, and its marks are the means around their 10% and 90% points. Its count includes its share of the bonds, so a formally empty shell has one too.", "Energies are from the valence-band top, and states are counted down to −12 eV. A shell may have gaps between its marks, so its centre is a mean and needn't be a level. Weight in a distant band can pull a mark far out, and the centre too.", "The shares of the highest filled and the lowest empty state are means over any states that are degenerate with them. Those within 0.3 eV can differ, since a flatter band nearby can outweigh that state.", "The rest of the states lies in shells that aren't named, such as most elements' outer s, or in no orbital, as between the atoms. Most metals' empty p shells aren't projected on, so their neighbours' counts and shares take in part of that weight.", "The remaining notes are on the crystal's structure and ground state.", "The gap in r²SCAN+rVV10 is typically 20 to 30% too narrow, by our tests."], "caution": "Some of these results are doubtful; see the notes after them.", "structure": {"cell": {"a": 5.036, "b": 15.908, "c": 8.291, "beta": 88.6}, "sites": [["Li", "4e", 0.1996, 0.052, 0.0421], ["H", "4e", 0.0499, 0.1876, 0.1451], ["H", "4e", 0.0837, 0.5521, 0.9477], ["H", "4e", 0.1574, 0.1636, 0.694], ["H", "4e", 0.4213, 0.0397, 0.7504], ["H", "4e", 0.4336, 0.2383, 0.3265], ["C", "4e", -0.0019, 0.68, 0.8885], ["C", "4e", 0.0598, 0.7362, 0.4158], ["C", "4e", 0.1349, 0.6173, 0.9673], ["C", "4e", 0.2664, 0.7146, 0.5172], ["C", "4e", 0.3295, 0.6245, 0.5486], ["C", "4e", 0.3382, 0.6382, 0.0719], ["C", "4e", 0.4084, 0.7221, 0.093], ["C", "4e", 0.4655, 0.5731, 0.1709], ["O", "4e", 0.1631, 0.5692, 0.5113], ["O", "4e", 0.3446, 0.0878, 0.2428], ["O", "4e", 0.351, 0.4989, 0.1643], ["O", "4e", 0.4489, 0.1074, 0.8892]], "relaxed_in": "r²SCAN+rVV10", "starting_structure": "a measured one from the Crystallography Open Database"}, "values": {"filled_shells": {"H 1s": {"electrons_per_atom": 0.6, "centre_eV": -5.65, "lower_mark_eV": -10.1, "upper_mark_eV": -2.7}, "C 2p": {"electrons_per_atom": 2.6, "centre_eV": -4.57, "lower_mark_eV": -9.4, "upper_mark_eV": -0.7}, "O 2p": {"electrons_per_atom": 4.8, "centre_eV": -3.44, "lower_mark_eV": -7.6, "upper_mark_eV": -0.8}}, "shares_within_0.3_eV_of_the_valence_band_top_percent": {"C 2p": 91, "O 2p": 8, "the rest": 1}, "shares_within_0.3_eV_of_the_conduction_band_bottom_percent": {"C 2p": 79, "O 2p": 17, "the rest": 4}, "shares_of_the_highest_filled_state_percent": {"C 2p": 95, "O 2p": 5}, "shares_of_the_lowest_empty_state_percent": {"C 2p": 78, "O 2p": 17, "the rest": 5}}, "ground_state": {"method": "r²SCAN+rVV10", "program": "our DFT code", "energy_above_hull_meV_per_atom": 156, "magnetic_order": "none"}, "notes_on_the_results": {"notes": ["What a shell has below the lowest energy that is counted, as in the 2s bands of N, O and F, is left out, so its count can be short. That limit may run through a band here, so the marks and centres of H 1s may depend on it.", "The remaining notes are on the crystal's structure and ground state.", "Its volume ends 5% smaller than in the measured structure from which it began."]}, "run_times": {"this_property": ["Our DFT code, r²SCAN+rVV10 single point with density of states (72 atoms, 45 k-points, 308-point k-mesh for the density of states): 2.2 min on 16 vCPUs (AMD EPYC)."]}}